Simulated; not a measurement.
{"formula": "ZrOSe", "space_group": "P2_13", "property": "band gap under pressure", "method": {"name": "r²SCAN, from cells of slightly less and more volume with the shape and atoms relaxed, at 0 K", "program": "dft", "known_error": "In our tests of r²SCAN on nine mostly stiff crystals without moments, the gap's dE/d ln V was on average 1.0 eV from the measured one and its dE/dP 7 meV per GPa, though a soft crystal's error per GPa can be many times that."}, "notes": ["The remaining notes are on the crystal's structure and ground state.", "The gap in r²SCAN is typically 20 to 30% too narrow, by our tests."], "caution": "Some of these results are doubtful; see the notes after them.", "values": {"gap_slope_with_pressure_meV_per_GPa": -8.0, "gap_slope_with_log_volume_eV": 1.07, "least_direct_gap_slope_with_log_volume_eV": 0.23, "hydrostatic_bulk_modulus_GPa": 133}, "structure": {"cell": {"a": 5.845}, "sites": [["Zr", "4a", 0.0779, 0.0779, 0.0779], ["O", "4a", 0.6504, 0.6504, 0.6504], ["Se", "4a", 0.3413, 0.3413, 0.3413]], "relaxed_in": "r²SCAN", "starting_structure": "a calculated one from the Materials Project"}, "ground_state": {"method": "r²SCAN", "program": "dft", "energy_above_hull_meV_per_atom": 34, "band_gap_eV": 2.36, "magnetic_order": "none"}, "notes_on_the_results": {"notes": ["With 2% less and more volume (steps of 0.02 in ln V), and the shape and atoms relaxed, the pressure changes by +2.79 and −2.54 GPa, which is a bulk modulus of 133 GPa.", "The r²SCAN gap changes by −22 meV when squeezed and by +21 meV when stretched, so dE/d ln V is 1.07 eV and dE/dP is −8.0 meV per GPa.", "The least direct gap changes by −5 meV when squeezed and by +4 meV when stretched, so its dE/d ln V is 0.23 eV and its dE/dP is −1.7 meV per GPa.", "A slope of under 1 eV in the volume is within the method's error, so even its sign is unsure.", "The remaining notes are on the crystal's structure and ground state.", "An estimate puts this formula's other structure higher. It rests on a stored DFT result in the DFT code's r²SCAN+rVV10, shifted by a fit to the scale of the DFT code's r²SCAN. Only the shift depends on a structure that a learned potential relaxed."]}, "run_times": {"this_property": ["r²SCAN relaxation in a fixed cell, 3 runs (12 atoms, 250 k-points): from 12 s (2 steps) to 15 s (4 steps) on 16 vCPUs (AMD EPYC), summing to 41 s.", "r²SCAN single point with band energies, 3 runs (12 atoms, 54 k-points, bands at 33 k-points): 12 to 14 s each on 4 vCPUs (AMD EPYC), summing to 38 s.", "Together these used 13 vCPU-minutes."]}}